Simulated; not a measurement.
{"material": "amorphous Pr₁O₁.₂₉N₀.₁₄ on 4H-SiC", "family": "amorphous insulators on GaN and silicon carbide", "design": {"channel": "4H-SiC", "host": "Pr", "guest": null, "share": 0.2, "nitrogen": 0.1}, "what": "one periodic stack of partly crystallised Pr₁O₁.₂₉N₀.₁₄ and 4H-SiC(0001), with two interfaces", "formula": "Pr36C120H24N6O57Si120", "method": "Quenched from the melt with the learned potential PET-MAD, and partly relaxed in r²SCAN (our DFT code) with the channel's inner planes held. The barriers use this stack's line-up, HSE06 edges for the channel, and dielectric-dependent PBE0 edges for the vibrating glass. The channel is two mirrored halves, whose backs are capped with hydrogen and face each other across a gap.", "check_against_measurements": {"summary": "Barriers for holes were compared with 18 photoemission values from three groups, mostly of simple oxides on GaN. A change of insulator within one group's values was 0.63 eV off, against 1.03 eV for predicting no change, but among the metal oxides alone it was hardly better than predicting no change. Barriers for electrons failed the same check (1.6 eV off, no better than no change), and oxynitrides, the interface's own dipole and the other properties are unchecked.", "properties": {"barrier for holes": {"bar": "missed, with an error in a change of 0.63 eV, where 0.5 was allowed and predicting no change gives 1.03", "least_change_taken_as_resolved": "0.65 eV"}}, "failed": {"barrier for electrons": "an error in a change of 1.63 eV, against a bar of 0.50 and 1.60 for predicting no change"}}, "known_limit": "Against 12 measured cases on GaN and SiC, ten of this method's conduction edges were within about 0.8 eV, as often high as low. MgO's was about 3 eV too low, and that of an oxide of Al and Ti 1.5 eV too high. So a change in the barrier for electrons between insulators was no better than predicting none. Where our DFT code holds a lanthanide's 4f shell in the core, it uses pslibrary's PAW files with an added f projector. That projector was set by agreement with VASP, so a repeat in VASP isn't wholly independent.", "caveats": ["The learned potential treated Pr as La. DFT has Pr with its 4f shell in the core, so the edges leave out any 4f levels.", "By our own rule, a cell is partly crystallised if its cations' strongest Bragg peak is over half a perfect crystal's. Glassy ones have 0.15 to 0.4 of it, and some lie between.", "The hybrid's gaps of these glasses can miss those of real films by about 2 eV either way. Silica's is 9.9 eV against a measured 8.9 (Afanas'ev and Stesmans, 2000), and MgO's barriers on GaN are 2.3 eV for holes and 0.1 for electrons, against a measured 1.2 and 2.8 (Supardan and colleagues, 2019)."], "quench_ps": 13.8, "partly_crystallised": true, "strongest_bragg_peak_of_the_cations": 0.576, "barriers_ev": {"electrons": -0.711, "holes": 1.248}, "r2scan_gap_at_one_k_point_ev": 1.52, "largest_force_left_ev_angstrom": 0.592, "structure_from_learned_potential": {"lattice_angstrom": [[9.228, 5.328, 0.0], [-9.228, 5.328, 0.0], [0.0, 0.0, 46.823]], "sites_fractional": [["Si", 0.0016, 0.5016, 0.5876], ["Si", 0.166, 0.8396, 0.586], ["Si", 0.9992, 0.0011, 0.5886], ["Si", 0.1747, 0.3366, 0.5854], ["Si", 0.3338, 0.6701, 0.5844], ["Si", 0.3389, 0.1675, 0.5772], ["Si", 0.5028, 0.4941, 0.5842], ["Si", 0.6642, 0.8315, 0.5873], ["Si", 0.4987, 0.9981, 0.5851], ["Si", 0.6673, 0.3279, 0.5871], ["Si", 0.8339, 0.6687, 0.5871], ["Si", 0.833, 0.1648, 0.5864], ["C", 0.165, 0.6693, 0.5726], ["C", 0.3339, 0.9978, 0.5702], ["C", 0.1682, 0.1667, 0.5719], ["C", 0.3375, 0.5022, 0.5716], ["C", 0.5015, 0.834, 0.5715], ["C", 0.5068, 0.333, 0.57], ["C", 0.6668, 0.6663, 0.5725], ["C", 0.8327, 0.9984, 0.5731], ["C", 0.6672, 0.1647, 0.572], ["C", 0.8334, 0.4992, 0.5737], ["C", 0.9989, 0.8356, 0.5727], ["C", 0.0033, 0.3341, 0.5733], ["Si", 0.1655, 0.6669, 0.532], ["Si", 0.3333, 0.999, 0.5304], ["Si", 0.1659, 0.1662, 0.5312], ["Si", 0.334, 0.5007, 0.5315], ["Si", 0.501, 0.8336, 0.5316], ["Si", 0.502, 0.3337, 0.5303], ["Si", 0.667, 0.6673, 0.5321], ["Si", 0.8329, 0.9991, 0.5325], ["Si", 0.6671, 0.1665, 0.5319], ["Si", 0.8335, 0.4999, 0.5326], ["Si", 0.9991, 0.8335, 0.5323], ["Si", 0.0004, 0.3338, 0.5323], ["C", 0.1667, 0.5, 0.5182], ["C", 0.3333, 0.8333, 0.5182], ["C", 0.1667, 1.0, 0.5182], ["C", 0.3333, 0.3333, 0.5182], ["C", 0.5, 0.6667, 0.5182], ["C", 0.5, 0.1667, 0.5182], ["C", 0.6667, 0.5, 0.5182], ["C", 0.8333, 0.8333, 0.5182], ["C", 0.6667, 1.0, 0.5182], ["C", 0.8333, 0.3333, 0.5182], ["C", 0.0, 0.6667, 0.5182], ["C", 0.0, 0.1667, 0.5182], ["Si", 0.1667, 0.5, 0.4777], ["Si", 0.3333, 0.8333, 0.4777], ["Si", 0.1667, 1.0, 0.4777], ["Si", 0.3333, 0.3333, 0.4777], ["Si", 0.5, 0.6667, 0.4777], ["Si", 0.5, 0.1667, 0.4777], ["Si", 0.6667, 0.5, 0.4777], ["Si", 0.8333, 0.8333, 0.4777], ["Si", 0.6667, 1.0, 0.4777], ["Si", 0.8333, 0.3333, 0.4777], ["Si", 0.0, 0.6667, 0.4777], ["Si", 0.0, 0.1667, 0.4777], ["C", 0.1667, 0.6667, 0.4643], ["C", 0.3333, 0.0, 0.4643], ["C", 0.1667, 0.1667, 0.4643], ["C", 0.3333, 0.5, 0.4643], ["C", 0.5, 0.8333, 0.4643], ["C", 0.5, 0.3333, 0.4643], ["C", 0.6667, 0.6667, 0.4643], ["C", 0.8333, 0.0, 0.4643], ["C", 0.6667, 0.1667, 0.4643], ["C", 0.8333, 0.5, 0.4643], ["C", 0.0, 0.8333, 0.4643], ["C", 0.0, 0.3333, 0.4643], ["Si", 0.1667, 0.6667, 0.4239], ["Si", 0.3333, 0.0, 0.4239], ["Si", 0.1667, 0.1667, 0.4239], ["Si", 0.3333, 0.5, 0.4239], ["Si", 0.5, 0.8333, 0.4239], ["Si", 0.5, 0.3333, 0.4239], ["Si", 0.6667, 0.6667, 0.4239], ["Si", 0.8333, 0.0, 0.4239], ["Si", 0.6667, 0.1667, 0.4239], ["Si", 0.8333, 0.5, 0.4239], ["Si", 0.0, 0.8333, 0.4239], ["Si", 0.0, 0.3333, 0.4239], ["C", 1.0, 0.5, 0.4106], ["C", 0.1667, 0.8333, 0.4106], ["C", 0.0, 0.0, 0.4106], ["C", 0.1667, 0.3333, 0.4106], ["C", 0.3333, 0.6667, 0.4106], ["C", 0.3333, 0.1667, 0.4106], ["C", 0.5, 0.5, 0.4106], ["C", 0.6667, 0.8333, 0.4106], ["C", 0.5, 1.0, 0.4106], ["C", 0.6667, 0.3333, 0.4106], ["C", 0.8333, 0.6667, 0.4106], ["C", 0.8333, 0.1667, 0.4106], ["Si", 1.0, 0.5, 0.3702], ["Si", 0.1667, 0.8333, 0.3702], ["Si", 0.0, 0.0, 0.3702], ["Si", 0.1667, 0.3333, 0.3702], ["Si", 0.3333, 0.6667, 0.3702], ["Si", 0.3333, 0.1667, 0.3702], ["Si", 0.5, 0.5, 0.3702], ["Si", 0.6667, 0.8333, 0.3702], ["Si", 0.5, 1.0, 0.3702], ["Si", 0.6667, 0.3333, 0.3702], ["Si", 0.8333, 0.6667, 0.3702], ["Si", 0.8333, 0.1667, 0.3702], ["C", 0.1667, 0.6667, 0.3567], ["C", 0.3333, 0.0, 0.3567], ["C", 0.1667, 0.1667, 0.3567], ["C", 0.3333, 0.5, 0.3567], ["C", 0.5, 0.8333, 0.3567], ["C", 0.5, 0.3333, 0.3567], ["C", 0.6667, 0.6667, 0.3567], ["C", 0.8333, 0.0, 0.3567], ["C", 0.6667, 0.1667, 0.3567], ["C", 0.8333, 0.5, 0.3567], ["C", 0.0, 0.8333, 0.3567], ["C", 0.0, 0.3333, 0.3567], ["H", 0.1667, 0.6667, 0.3339], ["H", 0.3333, 0.0, 0.3339], ["H", 0.1667, 0.1667, 0.3339], ["H", 0.3333, 0.5, 0.3339], ["H", 0.5, 0.8333, 0.3339], ["H", 0.5, 0.3333, 0.3339], ["H", 0.6667, 0.6667, 0.3339], ["H", 0.8333, 0.0, 0.3339], ["H", 0.6667, 0.1667, 0.3339], ["H", 0.8333, 0.5, 0.3339], ["H", 0.0, 0.8333, 0.3339], ["H", 0.0, 0.3333, 0.3339], ["Si", 0.0074, 0.5011, 0.9999], ["Si", 0.1586, 0.8276, 0.0008], ["Si", 0.9953, 0.9962, 0.9993], ["Si", 0.1696, 0.3384, 0.0001], ["Si", 0.3338, 0.6767, 0.0012], ["Si", 0.3283, 0.1658, 0.9985], ["Si", 0.5015, 0.5101, 0.9962], ["Si", 0.6629, 0.8435, 0.0007], ["Si", 0.4942, 0.0021, 0.0], ["Si", 0.6639, 0.3326, 0.9991], ["Si", 0.8323, 0.6669, 0.0001], ["Si", 0.839, 0.1715, 0.999], ["C", 0.1651, 0.6675, 0.0148], ["C", 0.3274, 0.0, 0.0131], ["C", 0.1636, 0.1665, 0.0123], ["C", 0.3354, 0.5062, 0.0126], ["C", 0.4985, 0.8399, 0.0147], ["C", 0.4972, 0.3364, 0.0112], ["C", 0.6666, 0.6726, 0.0122], ["C", 0.8344, 0.0041, 0.0133], ["C", 0.6672, 0.1676, 0.0122], ["C", 0.834, 0.4992, 0.0122], ["C", 0.996, 0.8329, 0.0138], ["C", 0.0021, 0.3346, 0.0137], ["Si", 0.1663, 0.6665, 0.0543], ["Si", 0.3323, 0.0002, 0.0536], ["Si", 0.1662, 0.1664, 0.0533], ["Si", 0.3342, 0.501, 0.0532], ["Si", 0.4998, 0.8346, 0.0543], ["Si", 0.4993, 0.3341, 0.0527], ["Si", 0.6662, 0.6674, 0.0531], ["Si", 0.8338, 0.0009, 0.0537], ["Si", 0.667, 0.1668, 0.0532], ["Si", 0.8335, 0.4997, 0.0533], ["Si", 0.9991, 0.8333, 0.054], ["Si", 0.0003, 0.3334, 0.0539], ["C", 0.1667, 0.5, 0.0671], ["C", 0.3333, 0.8333, 0.0671], ["C", 0.1667, 1.0, 0.0671], ["C", 0.3333, 0.3333, 0.0671], ["C", 0.5, 0.6667, 0.0671], ["C", 0.5, 0.1667, 0.0671], ["C", 0.6667, 0.5, 0.0671], ["C", 0.8333, 0.8333, 0.0671], ["C", 0.6667, 1.0, 0.0671], ["C", 0.8333, 0.3333, 0.0671], ["C", 0.0, 0.6667, 0.0671], ["C", 0.0, 0.1667, 0.0671], ["Si", 0.1667, 0.5, 0.1075], ["Si", 0.3333, 0.8333, 0.1075], ["Si", 0.1667, 1.0, 0.1075], ["Si", 0.3333, 0.3333, 0.1075], ["Si", 0.5, 0.6667, 0.1075], ["Si", 0.5, 0.1667, 0.1075], ["Si", 0.6667, 0.5, 0.1075], ["Si", 0.8333, 0.8333, 0.1075], ["Si", 0.6667, 1.0, 0.1075], ["Si", 0.8333, 0.3333, 0.1075], ["Si", 0.0, 0.6667, 0.1075], ["Si", 0.0, 0.1667, 0.1075], ["C", 0.1667, 0.6667, 0.121], ["C", 0.3333, 0.0, 0.121], ["C", 0.1667, 0.1667, 0.121], ["C", 0.3333, 0.5, 0.121], ["C", 0.5, 0.8333, 0.121], ["C", 0.5, 0.3333, 0.121], ["C", 0.6667, 0.6667, 0.121], ["C", 0.8333, 0.0, 0.121], ["C", 0.6667, 0.1667, 0.121], ["C", 0.8333, 0.5, 0.121], ["C", 0.0, 0.8333, 0.121], ["C", 0.0, 0.3333, 0.121], ["Si", 0.1667, 0.6667, 0.1613], ["Si", 0.3333, 0.0, 0.1613], ["Si", 0.1667, 0.1667, 0.1613], ["Si", 0.3333, 0.5, 0.1613], ["Si", 0.5, 0.8333, 0.1613], ["Si", 0.5, 0.3333, 0.1613], ["Si", 0.6667, 0.6667, 0.1613], ["Si", 0.8333, 0.0, 0.1613], ["Si", 0.6667, 0.1667, 0.1613], ["Si", 0.8333, 0.5, 0.1613], ["Si", 0.0, 0.8333, 0.1613], ["Si", 0.0, 0.3333, 0.1613], ["C", 1.0, 0.5, 0.1747], ["C", 0.1667, 0.8333, 0.1747], ["C", 0.0, 0.0, 0.1747], ["C", 0.1667, 0.3333, 0.1747], ["C", 0.3333, 0.6667, 0.1747], ["C", 0.3333, 0.1667, 0.1747], ["C", 0.5, 0.5, 0.1747], ["C", 0.6667, 0.8333, 0.1747], ["C", 0.5, 1.0, 0.1747], ["C", 0.6667, 0.3333, 0.1747], ["C", 0.8333, 0.6667, 0.1747], ["C", 0.8333, 0.1667, 0.1747], ["Si", 1.0, 0.5, 0.2151], ["Si", 0.1667, 0.8333, 0.2151], ["Si", 0.0, 0.0, 0.2151], ["Si", 0.1667, 0.3333, 0.2151], ["Si", 0.3333, 0.6667, 0.2151], ["Si", 0.3333, 0.1667, 0.2151], ["Si", 0.5, 0.5, 0.2151], ["Si", 0.6667, 0.8333, 0.2151], ["Si", 0.5, 1.0, 0.2151], ["Si", 0.6667, 0.3333, 0.2151], ["Si", 0.8333, 0.6667, 0.2151], ["Si", 0.8333, 0.1667, 0.2151], ["C", 0.1667, 0.6667, 0.2286], ["C", 0.3333, 0.0, 0.2286], ["C", 0.1667, 0.1667, 0.2286], ["C", 0.3333, 0.5, 0.2286], ["C", 0.5, 0.8333, 0.2286], ["C", 0.5, 0.3333, 0.2286], ["C", 0.6667, 0.6667, 0.2286], ["C", 0.8333, 0.0, 0.2286], ["C", 0.6667, 0.1667, 0.2286], ["C", 0.8333, 0.5, 0.2286], ["C", 0.0, 0.8333, 0.2286], ["C", 0.0, 0.3333, 0.2286], ["H", 0.1667, 0.6667, 0.2514], ["H", 0.3333, 0.0, 0.2514], ["H", 0.1667, 0.1667, 0.2514], ["H", 0.3333, 0.5, 0.2514], ["H", 0.5, 0.8333, 0.2514], ["H", 0.5, 0.3333, 0.2514], ["H", 0.6667, 0.6667, 0.2514], ["H", 0.8333, 0.0, 0.2514], ["H", 0.6667, 0.1667, 0.2514], ["H", 0.8333, 0.5, 0.2514], ["H", 0.0, 0.8333, 0.2514], ["H", 0.0, 0.3333, 0.2514], ["Pr", 0.2734, 0.9484, 0.9339], ["Pr", 0.4952, 0.8777, 0.7304], ["O", 0.007, 0.6563, 0.6798], ["O", 0.1483, 0.134, 0.8339], ["O", 0.3366, 0.7034, 0.9671], ["O", 0.6424, 0.6368, 0.6785], ["O", 0.8319, 0.676, 0.6218], ["Pr", 0.0835, 0.772, 0.7245], ["O", 0.6556, 0.8692, 0.9662], ["O", 0.1433, 0.9777, 0.8897], ["O", 0.5655, 0.6485, 0.8976], ["O", 0.137, 0.8071, 0.9664], ["O", 0.8407, 0.3121, 0.7816], ["O", 0.6914, 0.3745, 0.8312], ["O", 0.5709, 0.1304, 0.7434], ["O", 0.4999, 0.4613, 0.6182], ["O", 0.4837, 0.7037, 0.8318], ["O", 0.0252, 0.3087, 0.7313], ["Pr", 0.8215, 0.3342, 0.8646], ["Pr", 0.4003, 0.1969, 0.7203], ["O", 0.0303, 0.5534, 0.8327], ["Pr", 0.6754, 0.5648, 0.8629], ["Pr", 0.2481, 0.4366, 0.8605], ["O", 0.8569, 0.1803, 0.9636], ["O", 0.6651, 0.6024, 0.7855], ["Pr", 0.6938, 0.8355, 0.7974], ["O", 0.0268, 0.4985, 0.9653], ["Pr", 0.3069, 0.7368, 0.807], ["N", 0.2654, 0.66, 0.7358], ["O", 0.3935, 0.1772, 0.8005], ["N", 0.5091, 0.5297, 0.9593], ["O", 0.4353, 0.394, 0.8478], ["Pr", 0.3141, 0.5555, 0.9341], ["Pr", 0.0924, 0.7388, 0.8651], ["Pr", 0.087, 0.5023, 0.7653], ["O", 0.4495, 0.9516, 0.9033], ["O", 0.82, 0.3079, 0.6746], ["O", 0.8895, 0.5751, 0.8892], ["O", 0.3167, 0.1562, 0.9626], ["Pr", 0.6002, 0.1448, 0.7951], ["Pr", 0.2191, 0.744, 0.6551], ["O", 0.1975, 0.3369, 0.62], ["N", 0.4305, 0.4092, 0.7422], ["Pr", 0.0409, 0.1662, 0.9335], ["Pr", 0.8404, 0.8602, 0.6588], ["Pr", 0.8616, 0.4981, 0.9371], ["Pr", 0.3572, 0.1497, 0.8542], ["Pr", 0.2625, 0.4399, 0.7142], ["O", 0.9399, 0.0218, 0.7829], ["Pr", 0.6332, 0.0807, 0.6562], ["Pr", 0.5221, 0.8263, 0.875], ["Pr", 0.7754, 0.4944, 0.6571], ["O", 0.9842, 0.9827, 0.9638], ["Pr", 0.6779, 0.6022, 0.7285], ["N", 0.6543, 0.2962, 0.903], ["Pr", 0.7313, 0.7674, 0.9368], ["O", 0.7928, 0.9852, 0.9046], ["O", 0.1664, 0.0171, 0.7431], ["O", 0.7412, 0.0636, 0.8275], ["O", 0.0052, 0.5021, 0.6228], ["O", 0.5074, 0.8971, 0.7826], ["Pr", 0.1454, 0.9838, 0.7926], ["O", 0.1047, 0.7489, 0.781], ["Pr", 0.0197, 0.3243, 0.6521], ["O", 0.8808, 0.5533, 0.7447], ["O", 0.6358, 0.3799, 0.7031], ["O", 0.8282, 0.1648, 0.6211], ["Pr", 0.424, 0.4141, 0.7928], ["O", 0.2733, 0.6402, 0.8853], ["O", 0.2142, 0.4477, 0.8019], ["O", 0.2603, 0.2414, 0.6829], ["O", 0.2991, 0.9129, 0.835], ["O", 0.179, 0.8716, 0.6201], ["O", 0.6873, 0.8366, 0.7456], ["O", 0.2586, 0.3286, 0.9062], ["O", 0.1756, 0.3432, 0.9648], ["O", 0.6603, 0.326, 0.9636], ["O", 0.3993, 0.9464, 0.6873], ["Pr", 0.7901, 0.3145, 0.7244], ["Pr", 0.9226, 0.0249, 0.7305], ["N", 0.8795, 0.7708, 0.8401], ["O", 0.3332, 0.6756, 0.6188], ["O", 0.4788, 0.0077, 0.9652], ["Pr", 0.4751, 0.3393, 0.9312], ["Pr", 0.9556, 0.9967, 0.8651], ["Pr", 0.2482, 0.1452, 0.6387], ["O", 0.4806, 0.9914, 0.6192], ["O", 0.7764, 0.013, 0.6869], ["O", 0.6529, 0.8221, 0.6224], ["N", 0.0154, 0.0218, 0.6247], ["Pr", 0.9748, 0.2203, 0.8097], ["O", 0.2354, 0.5302, 0.6711], ["O", 0.0004, 0.2606, 0.8615], ["O", 0.6558, 0.3127, 0.6216], ["Pr", 0.456, 0.5948, 0.6476], ["Pr", 0.8593, 0.5692, 0.7993], ["Pr", 0.6571, 0.101, 0.9319], ["O", 0.9109, 0.8318, 0.7089], ["O", 0.8332, 0.6617, 0.9647]]}, "structure_after_r2scan": {"lattice_angstrom": [[9.228, 5.328, 0.0], [-9.228, 5.328, 0.0], [0.0, 0.0, 46.823]], "sites_fractional": [["Si", 0.0003, 0.4999, 0.5886], ["Si", 0.1655, 0.8382, 0.5864], ["Si", 0.9985, 0.0002, 0.589], ["Si", 0.1746, 0.3382, 0.5859], ["Si", 0.3358, 0.6696, 0.5853], ["Si", 0.3367, 0.1673, 0.5732], ["Si", 0.5012, 0.4941, 0.5847], ["Si", 0.6657, 0.8327, 0.5885], ["Si", 0.5003, 0.0009, 0.5853], ["Si", 0.6664, 0.3275, 0.5859], ["Si", 0.833, 0.6658, 0.5872], ["Si", 0.8334, 0.1656, 0.586], ["C", 0.1662, 0.6685, 0.5735], ["C", 0.3334, 0.9983, 0.5705], ["C", 0.1674, 0.1666, 0.5721], ["C", 0.3371, 0.5024, 0.5717], ["C", 0.5024, 0.8348, 0.5724], ["C", 0.5047, 0.3331, 0.5698], ["C", 0.6665, 0.6662, 0.5734], ["C", 0.8332, 0.9981, 0.5734], ["C", 0.6679, 0.1651, 0.5715], ["C", 0.8336, 0.4986, 0.5734], ["C", 0.9982, 0.8341, 0.5731], ["C", 0.0035, 0.3343, 0.5736], ["Si", 0.1652, 0.6664, 0.5325], ["Si", 0.3333, 0.9982, 0.5301], ["Si", 0.1649, 0.1661, 0.5307], ["Si", 0.334, 0.5012, 0.5317], ["Si", 0.5016, 0.8338, 0.5321], ["Si", 0.5024, 0.3346, 0.5298], ["Si", 0.6667, 0.6676, 0.5325], ["Si", 0.8325, 0.9983, 0.5327], ["Si", 0.6676, 0.1662, 0.5317], ["Si", 0.8342, 0.4998, 0.5326], ["Si", 0.9986, 0.8328, 0.5325], ["Si", 0.0007, 0.3344, 0.5325], ["C", 0.1667, 0.5, 0.5182], ["C", 0.3333, 0.8333, 0.5182], ["C", 0.1667, 1.0, 0.5182], ["C", 0.3333, 0.3333, 0.5182], ["C", 0.5, 0.6667, 0.5182], ["C", 0.5, 0.1667, 0.5182], ["C", 0.6667, 0.5, 0.5182], ["C", 0.8333, 0.8333, 0.5182], ["C", 0.6667, 1.0, 0.5182], ["C", 0.8333, 0.3333, 0.5182], ["C", 0.0, 0.6667, 0.5182], ["C", 0.0, 0.1667, 0.5182], ["Si", 0.1667, 0.5, 0.4777], ["Si", 0.3333, 0.8333, 0.4777], ["Si", 0.1667, 1.0, 0.4777], ["Si", 0.3333, 0.3333, 0.4777], ["Si", 0.5, 0.6667, 0.4777], ["Si", 0.5, 0.1667, 0.4777], ["Si", 0.6667, 0.5, 0.4777], ["Si", 0.8333, 0.8333, 0.4777], ["Si", 0.6667, 1.0, 0.4777], ["Si", 0.8333, 0.3333, 0.4777], ["Si", 0.0, 0.6667, 0.4777], ["Si", 0.0, 0.1667, 0.4777], ["C", 0.1667, 0.6667, 0.4643], ["C", 0.3333, 0.0, 0.4643], ["C", 0.1667, 0.1667, 0.4643], ["C", 0.3333, 0.5, 0.4643], ["C", 0.5, 0.8333, 0.4643], ["C", 0.5, 0.3333, 0.4643], ["C", 0.6667, 0.6667, 0.4643], ["C", 0.8333, 0.0, 0.4643], ["C", 0.6667, 0.1667, 0.4643], ["C", 0.8333, 0.5, 0.4643], ["C", 0.0, 0.8333, 0.4643], ["C", 0.0, 0.3333, 0.4643], ["Si", 0.1667, 0.6667, 0.4239], ["Si", 0.3333, 0.0, 0.4239], ["Si", 0.1667, 0.1667, 0.4239], ["Si", 0.3333, 0.5, 0.4239], ["Si", 0.5, 0.8333, 0.4239], ["Si", 0.5, 0.3333, 0.4239], ["Si", 0.6667, 0.6667, 0.4239], ["Si", 0.8333, 0.0, 0.4239], ["Si", 0.6667, 0.1667, 0.4239], ["Si", 0.8333, 0.5, 0.4239], ["Si", 0.0, 0.8333, 0.4239], ["Si", 0.0, 0.3333, 0.4239], ["C", 1.0, 0.5, 0.4106], ["C", 0.1667, 0.8333, 0.4106], ["C", 0.0, 0.0, 0.4106], ["C", 0.1667, 0.3333, 0.4106], ["C", 0.3333, 0.6667, 0.4106], ["C", 0.3333, 0.1667, 0.4106], ["C", 0.5, 0.5, 0.4106], ["C", 0.6667, 0.8333, 0.4106], ["C", 0.5, 1.0, 0.4106], ["C", 0.6667, 0.3333, 0.4106], ["C", 0.8333, 0.6667, 0.4106], ["C", 0.8333, 0.1667, 0.4106], ["Si", 1.0, 0.5, 0.3702], ["Si", 0.1667, 0.8333, 0.3702], ["Si", 0.0, 0.0, 0.3702], ["Si", 0.1667, 0.3333, 0.3702], ["Si", 0.3333, 0.6667, 0.3702], ["Si", 0.3333, 0.1667, 0.3702], ["Si", 0.5, 0.5, 0.3702], ["Si", 0.6667, 0.8333, 0.3702], ["Si", 0.5, 1.0, 0.3702], ["Si", 0.6667, 0.3333, 0.3702], ["Si", 0.8333, 0.6667, 0.3702], ["Si", 0.8333, 0.1667, 0.3702], ["C", 0.1667, 0.6667, 0.3567], ["C", 0.3333, 0.0, 0.3567], ["C", 0.1667, 0.1667, 0.3567], ["C", 0.3333, 0.5, 0.3567], ["C", 0.5, 0.8333, 0.3567], ["C", 0.5, 0.3333, 0.3567], ["C", 0.6667, 0.6667, 0.3567], ["C", 0.8333, 0.0, 0.3567], ["C", 0.6667, 0.1667, 0.3567], ["C", 0.8333, 0.5, 0.3567], ["C", 0.0, 0.8333, 0.3567], ["C", 0.0, 0.3333, 0.3567], ["H", 0.1667, 0.6667, 0.3339], ["H", 0.3333, 0.0, 0.3339], ["H", 0.1667, 0.1667, 0.3339], ["H", 0.3333, 0.5, 0.3339], ["H", 0.5, 0.8333, 0.3339], ["H", 0.5, 0.3333, 0.3339], ["H", 0.6667, 0.6667, 0.3339], ["H", 0.8333, 0.0, 0.3339], ["H", 0.6667, 0.1667, 0.3339], ["H", 0.8333, 0.5, 0.3339], ["H", 0.0, 0.8333, 0.3339], ["H", 0.0, 0.3333, 0.3339], ["Si", 0.0067, 0.499, 0.0001], ["Si", 0.1569, 0.8243, 0.0007], ["Si", 0.9939, 0.9935, 0.9997], ["Si", 0.1704, 0.3385, 0.9996], ["Si", 0.3319, 0.6737, 0.0003], ["Si", 0.3241, 0.1595, 0.9985], ["Si", 0.5012, 0.5111, 0.9958], ["Si", 0.6627, 0.8446, 0.001], ["Si", 0.4938, 0.9996, 0.0005], ["Si", 0.6647, 0.3292, 0.9985], ["Si", 0.8322, 0.6671, 0.0004], ["Si", 0.8423, 0.1709, 0.9995], ["C", 0.1649, 0.6657, 0.0147], ["C", 0.3268, 0.9972, 0.0131], ["C", 0.1627, 0.1654, 0.0121], ["C", 0.3357, 0.5053, 0.0124], ["C", 0.4965, 0.8369, 0.0146], ["C", 0.4964, 0.3338, 0.0098], ["C", 0.6663, 0.6728, 0.012], ["C", 0.834, 0.0026, 0.0138], ["C", 0.6679, 0.1656, 0.0121], ["C", 0.8327, 0.4979, 0.012], ["C", 0.9962, 0.8314, 0.0142], ["C", 0.0035, 0.3342, 0.014], ["Si", 0.1663, 0.6662, 0.0542], ["Si", 0.3319, 0.9993, 0.0536], ["Si", 0.1658, 0.1662, 0.0532], ["Si", 0.3341, 0.501, 0.0531], ["Si", 0.4992, 0.8339, 0.0542], ["Si", 0.499, 0.3337, 0.0523], ["Si", 0.6661, 0.6677, 0.0531], ["Si", 0.8338, 0.0007, 0.0539], ["Si", 0.6673, 0.1664, 0.0532], ["Si", 0.8333, 0.4993, 0.0531], ["Si", 0.9992, 0.833, 0.054], ["Si", 0.0007, 0.3333, 0.0539], ["C", 0.1667, 0.5, 0.0671], ["C", 0.3333, 0.8333, 0.0671], ["C", 0.1667, 1.0, 0.0671], ["C", 0.3333, 0.3333, 0.0671], ["C", 0.5, 0.6667, 0.0671], ["C", 0.5, 0.1667, 0.0671], ["C", 0.6667, 0.5, 0.0671], ["C", 0.8333, 0.8333, 0.0671], ["C", 0.6667, 1.0, 0.0671], ["C", 0.8333, 0.3333, 0.0671], ["C", 0.0, 0.6667, 0.0671], ["C", 0.0, 0.1667, 0.0671], ["Si", 0.1667, 0.5, 0.1075], ["Si", 0.3333, 0.8333, 0.1075], ["Si", 0.1667, 1.0, 0.1075], ["Si", 0.3333, 0.3333, 0.1075], ["Si", 0.5, 0.6667, 0.1075], ["Si", 0.5, 0.1667, 0.1075], ["Si", 0.6667, 0.5, 0.1075], ["Si", 0.8333, 0.8333, 0.1075], ["Si", 0.6667, 1.0, 0.1075], ["Si", 0.8333, 0.3333, 0.1075], ["Si", 0.0, 0.6667, 0.1075], ["Si", 0.0, 0.1667, 0.1075], ["C", 0.1667, 0.6667, 0.121], ["C", 0.3333, 0.0, 0.121], ["C", 0.1667, 0.1667, 0.121], ["C", 0.3333, 0.5, 0.121], ["C", 0.5, 0.8333, 0.121], ["C", 0.5, 0.3333, 0.121], ["C", 0.6667, 0.6667, 0.121], ["C", 0.8333, 0.0, 0.121], ["C", 0.6667, 0.1667, 0.121], ["C", 0.8333, 0.5, 0.121], ["C", 0.0, 0.8333, 0.121], ["C", 0.0, 0.3333, 0.121], ["Si", 0.1667, 0.6667, 0.1613], ["Si", 0.3333, 0.0, 0.1613], ["Si", 0.1667, 0.1667, 0.1613], ["Si", 0.3333, 0.5, 0.1613], ["Si", 0.5, 0.8333, 0.1613], ["Si", 0.5, 0.3333, 0.1613], ["Si", 0.6667, 0.6667, 0.1613], ["Si", 0.8333, 0.0, 0.1613], ["Si", 0.6667, 0.1667, 0.1613], ["Si", 0.8333, 0.5, 0.1613], ["Si", 0.0, 0.8333, 0.1613], ["Si", 0.0, 0.3333, 0.1613], ["C", 1.0, 0.5, 0.1747], ["C", 0.1667, 0.8333, 0.1747], ["C", 0.0, 0.0, 0.1747], ["C", 0.1667, 0.3333, 0.1747], ["C", 0.3333, 0.6667, 0.1747], ["C", 0.3333, 0.1667, 0.1747], ["C", 0.5, 0.5, 0.1747], ["C", 0.6667, 0.8333, 0.1747], ["C", 0.5, 1.0, 0.1747], ["C", 0.6667, 0.3333, 0.1747], ["C", 0.8333, 0.6667, 0.1747], ["C", 0.8333, 0.1667, 0.1747], ["Si", 1.0, 0.5, 0.2151], ["Si", 0.1667, 0.8333, 0.2151], ["Si", 0.0, 0.0, 0.2151], ["Si", 0.1667, 0.3333, 0.2151], ["Si", 0.3333, 0.6667, 0.2151], ["Si", 0.3333, 0.1667, 0.2151], ["Si", 0.5, 0.5, 0.2151], ["Si", 0.6667, 0.8333, 0.2151], ["Si", 0.5, 1.0, 0.2151], ["Si", 0.6667, 0.3333, 0.2151], ["Si", 0.8333, 0.6667, 0.2151], ["Si", 0.8333, 0.1667, 0.2151], ["C", 0.1667, 0.6667, 0.2286], ["C", 0.3333, 0.0, 0.2286], ["C", 0.1667, 0.1667, 0.2286], ["C", 0.3333, 0.5, 0.2286], ["C", 0.5, 0.8333, 0.2286], ["C", 0.5, 0.3333, 0.2286], ["C", 0.6667, 0.6667, 0.2286], ["C", 0.8333, 0.0, 0.2286], ["C", 0.6667, 0.1667, 0.2286], ["C", 0.8333, 0.5, 0.2286], ["C", 0.0, 0.8333, 0.2286], ["C", 0.0, 0.3333, 0.2286], ["H", 0.1667, 0.6667, 0.2514], ["H", 0.3333, 0.0, 0.2514], ["H", 0.1667, 0.1667, 0.2514], ["H", 0.3333, 0.5, 0.2514], ["H", 0.5, 0.8333, 0.2514], ["H", 0.5, 0.3333, 0.2514], ["H", 0.6667, 0.6667, 0.2514], ["H", 0.8333, 0.0, 0.2514], ["H", 0.6667, 0.1667, 0.2514], ["H", 0.8333, 0.5, 0.2514], ["H", 0.0, 0.8333, 0.2514], ["H", 0.0, 0.3333, 0.2514], ["Pr", 0.2804, 0.9381, 0.9343], ["Pr", 0.4709, 0.8829, 0.7321], ["O", 0.9956, 0.677, 0.6789], ["O", 0.1129, 0.1031, 0.8348], ["O", 0.3344, 0.6966, 0.9661], ["O", 0.6357, 0.6449, 0.6782], ["O", 0.8313, 0.6649, 0.6221], ["Pr", 0.0583, 0.7575, 0.727], ["O", 0.6556, 0.8779, 0.9665], ["O", 0.145, 0.9727, 0.8909], ["O", 0.564, 0.6742, 0.8974], ["O", 0.1321, 0.8005, 0.9664], ["O", 0.8152, 0.2623, 0.7857], ["O", 0.6831, 0.383, 0.8291], ["O", 0.5384, 0.1338, 0.7422], ["O", 0.4935, 0.4553, 0.6185], ["O", 0.4423, 0.6834, 0.8265], ["O", 0.999, 0.3123, 0.7358], ["Pr", 0.8346, 0.3706, 0.8638], ["Pr", 0.3779, 0.2174, 0.7192], ["O", 0.034, 0.5643, 0.8301], ["Pr", 0.6265, 0.5267, 0.8686], ["Pr", 0.2274, 0.4503, 0.8561], ["O", 0.8671, 0.1793, 0.9643], ["O", 0.6479, 0.6148, 0.7831], ["Pr", 0.6662, 0.8373, 0.7939], ["O", 0.0233, 0.4914, 0.9656], ["Pr", 0.2867, 0.7456, 0.8019], ["N", 0.246, 0.669, 0.7475], ["O", 0.3757, 0.2003, 0.7962], ["N", 0.5129, 0.5369, 0.9585], ["O", 0.4063, 0.3916, 0.8456], ["Pr", 0.323, 0.5562, 0.9312], ["Pr", 0.1066, 0.7474, 0.8655], ["Pr", 0.0225, 0.4803, 0.7742], ["O", 0.4734, 0.9685, 0.902], ["O", 0.8022, 0.2756, 0.6749], ["O", 0.9571, 0.5657, 0.8939], ["O", 0.3039, 0.1367, 0.9626], ["Pr", 0.5697, 0.1599, 0.7932], ["Pr", 0.1985, 0.7149, 0.6532], ["O", 0.1995, 0.3367, 0.6205], ["N", 0.4043, 0.4207, 0.7408], ["Pr", 0.0523, 0.1605, 0.9344], ["Pr", 0.8599, 0.8356, 0.6593], ["Pr", 0.8665, 0.5079, 0.9386], ["Pr", 0.3245, 0.147, 0.8564], ["Pr", 0.23, 0.47, 0.7209], ["O", 0.9222, 0.9952, 0.7828], ["Pr", 0.6393, 0.0277, 0.6539], ["Pr", 0.5213, 0.8324, 0.87], ["Pr", 0.774, 0.4688, 0.655], ["O", 0.9781, 0.9747, 0.9646], ["Pr", 0.6622, 0.5958, 0.7263], ["N", 0.6462, 0.3554, 0.8987], ["Pr", 0.7305, 0.7706, 0.938], ["O", 0.8156, 0.9973, 0.9094], ["O", 0.1567, 0.0142, 0.7402], ["O", 0.7364, 0.9918, 0.8361], ["O", 0.0008, 0.5002, 0.624], ["O", 0.5003, 0.9211, 0.7846], ["Pr", 0.1435, 0.9953, 0.7907], ["O", 0.0681, 0.7525, 0.7825], ["Pr", 0.0108, 0.2663, 0.6547], ["O", 0.8616, 0.5302, 0.7447], ["O", 0.6239, 0.3827, 0.701], ["O", 0.8283, 0.1646, 0.6206], ["Pr", 0.406, 0.4314, 0.7924], ["O", 0.2748, 0.656, 0.8825], ["O", 0.1723, 0.4116, 0.8024], ["O", 0.2464, 0.2241, 0.6787], ["O", 0.2967, 0.9355, 0.8312], ["O", 0.1809, 0.8698, 0.6206], ["O", 0.6706, 0.8647, 0.7422], ["O", 0.2708, 0.3306, 0.9057], ["O", 0.1843, 0.3472, 0.9644], ["O", 0.6644, 0.3168, 0.9629], ["O", 0.4186, 0.8807, 0.683], ["Pr", 0.7658, 0.3007, 0.7224], ["Pr", 0.9178, 0.0229, 0.7299], ["N", 0.8572, 0.732, 0.8484], ["O", 0.3394, 0.6708, 0.62], ["O", 0.4796, 0.0046, 0.9653], ["Pr", 0.4708, 0.3309, 0.9351], ["Pr", 0.9224, 0.965, 0.8665], ["Pr", 0.2613, 0.1438, 0.6356], ["O", 0.4836, 0.0031, 0.6193], ["O", 0.8533, 0.038, 0.6811], ["O", 0.6612, 0.8317, 0.6243], ["N", 0.0203, 0.026, 0.6252], ["Pr", 0.9503, 0.1837, 0.8127], ["O", 0.2098, 0.5058, 0.6736], ["O", 0.9848, 0.2687, 0.8609], ["O", 0.6477, 0.3119, 0.62], ["Pr", 0.4338, 0.5679, 0.6503], ["Pr", 0.8393, 0.608, 0.8064], ["Pr", 0.6667, 0.0873, 0.9349], ["O", 0.8842, 0.8111, 0.7138], ["O", 0.8314, 0.665, 0.9651]]}, "definitions": "The barrier for holes is the channel's valence edge less the insulator's, and that for electrons is the insulator's conduction edge less the channel's. By our own rule, the glass's valence edge passes over one filled level for every 20 anions, which in oxides usually puts it 0.2 to 0.7 eV under the highest, and with nitrogen can put it further. Its conduction edge passes over up to as many empty levels that are spread over fewer than ten atoms.", "run_times": ["r²SCAN and HSE06 on the channel's crystal in our DFT code (8 atoms): 8 s on 16 vCPUs (Intel Xeon).", "melt, quench and vibrations of the glass with PET-MAD, 6 runs (92 atoms): 1,546 to 1,641 s each on 4 vCPUs (AMD EPYC).", "r²SCAN relaxation of the glass in our DFT code, 6 runs (92 atoms): 495 to 976 s each on 16 vCPUs (Intel Xeon).", "levels of the glass in our DFT code, once with HSE06 and twice with dielectric-dependent PBE0, 6 runs (92 atoms): 332 to 508 s each on 16 vCPUs (AMD EPYC, Intel Xeon).", "melt and quench of the insulator on the channel with PET-MAD, 10 runs (267 atoms): 867 to 1,894 s each on 16 vCPUs (AMD EPYC, Intel Xeon).", "r²SCAN relaxation of the stack in our DFT code, 10 runs (363 atoms): 298 to 658 s each on 16 vCPUs (AMD EPYC, Intel Xeon)."]}